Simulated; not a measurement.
{"formula": "BaP", "space_group": "Pbca", "property": "band gap", "method": {"name": "HSE06, without phonons or spin–orbit coupling, but for the values that name the coupling", "program": "dft", "known_error": "In our tests on 150 semiconductors to which it gave 1 to 4 eV, HSE06 missed the measured gap by 0.3 eV on average, and was up to about 1 eV too narrow in ionic ones."}, "notes": ["HSE06's band edges were sought on its k-mesh, at points where the ground state's bands lie at or near their edges, and where its own levels pointed to a narrower gap. So a place that symmetry doesn't fix is usually taken from those bands, and is only rough.", "Coordinates of k are in the reciprocal axes of the conventional cell."], "values": {"band_gap_eV": 1.2, "gap_type": "indirect", "valence_top_at": "Γ", "conduction_bottom_at": "near k = (0, 0.45, 0)", "least_direct_gap_eV": 1.32, "least_direct_gap_at": "Γ", "band_gap_with_spin_orbit_eV": 1.2}, "structure": {"cell": {"a": 6.008, "b": 8.363, "c": 10.307}, "sites": [["Ba", "8c", 0.1108, 0.1797, 0.1269], ["P", "8c", 0.1113, 0.0319, 0.4177]], "relaxed_in": "r²SCAN+rVV10", "starting_structure": "a calculated one from the Alexandria database"}, "ground_state": {"method": "r²SCAN+rVV10", "program": "dft", "energy_above_hull_meV_per_atom": 20, "band_gap_eV": 0.83, "magnetic_order": "none"}, "notes_on_the_results": {"notes": ["Spin–orbit coupling doesn't change the gap in r²SCAN on this structure, and so is taken not to change HSE06's.", "The remaining notes are on the crystal's structure and ground state.", "Another structure of this formula, one built by analogy with a form of SrP, in space group P-62m, lies 17 meV per atom below the crystal."]}, "run_times": {"this_property": ["HSE06 single point with band energies (16 atoms, 32 k-points, bands at 3 k-points): 21 s on 32 vCPUs (AMD EPYC).", "r²SCAN single point, 2 runs (16 atoms): 10 s (24 k-points) and 19 s (72 k-points) on 4 vCPUs (AMD EPYC).", "r²SCAN single point with band energies, 2 runs (16 atoms, 54 k-points): 9 s (bands at 15 k-points) and 14 s (bands at 79 k-points) on 16 vCPUs (AMD EPYC).", "r²SCAN single point with band energies (16 atoms, 54 k-points, bands at 7 k-points): 17 s on 4 vCPUs (AMD EPYC).", "r²SCAN+SOC single point with band energies (16 atoms, 36 k-points, with a search for the band edges over many further k-points): 20 s on 16 vCPUs (AMD EPYC).", "Together these used 26 vCPU-minutes.", "Of these, the runs added for a study of the band edges with spin–orbit coupling (methods run: r²SCAN, r²SCAN+SOC) used 15 vCPU-minutes.", "A calculation may also rest on runs that weren't added for it."]}}